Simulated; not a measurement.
{"formula": "Rb4US5", "space_group": "I4", "property": "Bader charges", "method": {"name": "r²SCAN+rVV10, with Bader's analysis of the density", "program": "our DFT code", "known_error": "In our tests on over 100 crystals, our DFT code's and VASP's mean charges of an element differed by 0.01 e in the median, and by about 0.3 e at most, in perchlorates, where our DFT code's match a calculation with all the electrons."}, "notes": ["A Bader charge is not an oxidation state: in a salt it's usually smaller, and in an alloy it also counts how the atoms share the space.", "Our own script averages the atoms' charges, and gives any maximum of the density on a bond between two like atoms of a non-metal or metalloid to those atoms.", "The values leave out spin–orbit coupling.", "The remaining notes are on the crystal's structure and ground state.", "The gap in r²SCAN+rVV10 is typically 20 to 30% too narrow, by our tests.", "With spin–orbit coupling a gap in r²SCAN+rVV10 is usually too narrow, so it needn't be nearer the real one than the gap without."], "structure": {"cell": {"a": 9.97, "c": 6.416}, "sites": [["Rb", "8c", 0.0864, 0.3063, 0], ["U", "2a", 0, 0, 0.4707], ["S", "2a", 0, 0, 0.0785], ["S", "8c", 0.0838, 0.2371, 0.502]], "relaxed_in": "r²SCAN+rVV10", "starting_structure": "a calculated one from the Open Quantum Materials Database"}, "values": {"mean_charges_e": {"Rb": 0.8, "U": 2.17, "S": -1.08}, "mean_basin_volumes_Å3": {"Rb": 28.7, "U": 19.6, "S": 36.6}}, "ground_state": {"method": "r²SCAN+rVV10", "program": "our DFT code", "energy_above_hull_meV_per_atom": 61, "magnetic_order": "none"}, "run_times": {"this_property": ["Our DFT code, r²SCAN+rVV10 single point with Bader charges (10 atoms, 160 k-points): 91 s on 4 vCPUs (Intel Xeon)."]}}